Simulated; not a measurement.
{"formula": "Ca2TiIr4Ge3", "space_group": "P-4m2", "property": "relaxed structure and formation energy", "method": {"name": "r²SCAN", "program": "our DFT code", "known_error": "On alloys and other crystals with few anions or none in our tests, it missed measured formation enthalpies by 0.05 eV per atom and volumes by 1.5% on average. Its competing phases and elements may have used any of our builds. Put on one zero, their energies agreed within 0.13 meV per atom in nine of ten, but about one magnetic run in fifty ended in another state."}, "notes": ["A learned potential took the relaxation's first steps, and DFT finished it. No distortion of lower symmetry was looked for, except any that an order of spins or orbitals brings, so the crystal may be unstable against one.", "The values with spin–orbit coupling rest on a further run, with no atom moved. All the others leave it out. In our tests on six compounds, our DFT code and VASP differed by 0.01 eV per atom on average in the coupling's effect on the formation energy.", "The hull is built from a list of measured and predicted phases of these elements, in the same method. Most of those were relaxed by a learned potential and then loosely by DFT, which in a few left the potential's cell as it was.", "In our tests the cohesive energies of 22 transition metals missed by 0.4 eV per atom on average, and a compound carries its elements' errors in proportion.", "The states at the Fermi level are averaged over about 0.1 eV.", "A label such as Ir1 counts that element's sites, in the structure's order.", "Our list of phases has no other structure of this formula, so none was compared."], "structure": {"cell": {"a": 4.108, "c": 10.707}, "sites": [["Ca", "2g", 0, 0.5, 0.2612], ["Ti", "1a", 0, 0, 0], ["Ir", "1c", 0.5, 0.5, 0.5], ["Ir", "1d", 0, 0, 0.5], ["Ir", "2g", 0, 0.5, 0.8621], ["Ge", "1b", 0.5, 0.5, 0], ["Ge", "2g", 0, 0.5, 0.6274]], "relaxed_in": "r²SCAN", "before_relaxation": {"source": "a calculated one from the Alexandria database", "space_group": "P-4m2", "cell": {"a": 4.14, "c": 10.796}, "sites": [["Ca", "2g", 0, 0.5, 0.2604], ["Ti", "1a", 0, 0, 0], ["Ir", "1c", 0.5, 0.5, 0.5], ["Ir", "1d", 0, 0, 0.5], ["Ir", "2g", 0, 0.5, 0.862], ["Ge", "1b", 0.5, 0.5, 0], ["Ge", "2g", 0, 0.5, 0.6282]]}}, "values": {"formation_energy_eV_per_atom": -0.779, "energy_above_hull_meV_per_atom": 8, "cohesive_energy_eV_per_atom": 5.68, "band_gap_eV": 0.0, "states_at_fermi_level_per_eV_per_atom": 0.42, "unenhanced_sommerfeld_coefficient_mJ_per_K2_per_mol_of_atoms": 0.99, "density_g_per_cm3": 10.24, "volume_Å3_per_atom": 18.07, "magnetic_order": "none", "formation_energy_with_spin_orbit_eV_per_atom": -0.762, "band_gap_with_spin_orbit_eV": 0.0, "states_at_fermi_level_with_spin_orbit_per_eV_per_atom": 0.46, "dimensions_of_bonding": 3, "is_polar": false, "nearest_neighbours_Å": {"Ir–Ge": 2.47, "Ti–Ir": 2.53, "Ca–Ge": 3.14}, "neighbours": {"Ca": "6 Ge (4 at 3.14 and 2 at 3.47 Å), 8 Ir (4 at 3.19 and 4 at 3.28 Å) and 2 Ti at 3.47 Å [1 more Ge at 3.92 Å]", "Ti": "4 Ir at 2.53 Å, 4 Ge at 2.91 Å and 4 Ca at 3.47 Å [distorted cuboctahedron]", "Ir1 and Ir2": "4 Ge at 2.47 Å, 4 Ir at 2.91 Å and 4 Ca at 3.28 Å", "Ir3": "3 Ge (1 at 2.51 and 2 at 2.53 Å), 2 Ti at 2.53 Å and 4 Ca at 3.19 Å", "Ge1": "4 Ir at 2.53 Å, 4 Ti at 2.91 Å and 4 Ca at 3.47 Å [distorted cuboctahedron]", "Ge2": "5 Ir (4 at 2.47 and 1 at 2.51 Å) and 4 Ca at 3.14 Å"}, "shortest_distances_of_other_pairs_Å": {"Ge–Ge": 3.99}, "lowest_mixture_of_other_formulas": [{"formula": "CaIr2Ge2", "space_group": "I4/mmm", "share_of_atoms": 0.417, "formation_energy_eV_per_atom": -0.736, "structure_is_from": "the Materials Project"}, {"formula": "Ti3Ir4", "space_group": "P-1", "share_of_atoms": 0.233, "formation_energy_eV_per_atom": -0.93, "structure_is_by_analogy": true}, {"formula": "Ca3Ir4Ge4", "space_group": "I-43m", "share_of_atoms": 0.183, "formation_energy_eV_per_atom": -0.747, "structure_is_from": "the Materials Project"}, {"formula": "Ca2IrGe2", "space_group": "C2/m", "share_of_atoms": 0.167, "formation_energy_eV_per_atom": -0.756, "structure_is_from": "OQMD"}], "energy_above_that_mixture_meV_per_atom": 8}, "notes_on_the_results": {"notes": ["The formation energy is relative to fcc Ca, ω-Ti (lower in r²SCAN than its usual form), fcc Ir and diamond Ge.", "The relaxed crystal is itself among the listed phases, one from Alexandria.", "No lower state came from starting with parallel or opposed spins."]}, "run_times": {"relaxation_and_ground_state": ["The learned potential PET-MAD, first guess at the structure, which DFT may not use (10 atoms): 11 s on 4 vCPUs (AMD EPYC).", "Our DFT code, r²SCAN single point, 8 runs (10 atoms): from 14 s (64 k-points, spin-polarised) to 28 s (486 k-points) on 4 vCPUs (AMD EPYC), summing to 2.6 min.", "Our DFT code, r²SCAN single point, 3 runs (20 atoms, spin-polarised, light settings): from 18 s (100 k-points) to 30 s (128 k-points) on 16 vCPUs (AMD EPYC), summing to 67 s.", "Our DFT code, r²SCAN relaxation (10 atoms, 200 k-points, 5 steps): 26 s on 4 vCPUs (AMD EPYC).", "Our DFT code, r²SCAN relaxation (10 atoms, 486 k-points, 4 steps): 11 s on 16 vCPUs (AMD EPYC).", "Our DFT code, r²SCAN single point with band energies (10 atoms, 256 k-points, bands at 126 k-points): 15 s on 16 vCPUs (AMD EPYC).", "Our DFT code, r²SCAN single point with density of states (10 atoms, 147 k-points, 1,176-point k-mesh for the density of states): 38 s on 4 vCPUs (AMD EPYC).", "Our DFT code, r²SCAN+SOC single point with density of states (10 atoms, 147 k-points, 1,176-point k-mesh for the density of states): 38 s on 16 vCPUs (AMD EPYC).", "Together these used 50 vCPU-minutes."]}}